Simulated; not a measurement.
{"formula": "Mg8Ir2Sn", "space_group": "Immm", "property": "relaxed structure and formation energy", "method": {"name": "r²SCAN", "program": "our DFT code", "known_error": "On alloys and other crystals with few anions or none in our tests, it missed measured formation enthalpies by 0.05 eV per atom and volumes by 1.5% on average. Its competing phases and elements may have used any of our builds. Put on one zero, their energies agreed within 0.13 meV per atom in nine of ten, but about one magnetic run in fifty ended in another state."}, "notes": ["A learned potential took the relaxation's first steps, and DFT finished it. No distortion of lower symmetry was looked for, except any that an order of spins or orbitals brings, so the crystal may be unstable against one.", "The values with spin–orbit coupling rest on a further run, with no atom moved. All the others leave it out. In our tests on six compounds, our DFT code and VASP differed by 0.01 eV per atom on average in the coupling's effect on the formation energy.", "The hull is built from a list of measured and predicted phases of these elements, in the same method. Most of those were relaxed by a learned potential and then loosely by DFT, which in a few left the potential's cell as it was.", "In our tests the cohesive energies of 22 transition metals missed by 0.4 eV per atom on average, and a compound carries its elements' errors in proportion.", "The states at the Fermi level are averaged over about 0.1 eV.", "A label such as Mg1 counts that element's sites, in the structure's order.", "The formation energy is relative to hcp Mg, fcc Ir and grey Sn.", "Our list of phases has no other structure of this formula, so none was compared.", "r²SCAN puts grey tin, the reference for Sn, about 0.1 eV per atom too far below white tin, the metal (against the real difference in Mehl et al., arXiv:2010.07168). So a metal's formation energy can be about 0.1 eV too high for each Sn atom, as our fit to measured intermetallics also finds, with a wide scatter. That changes its energy above the hull only where elemental Sn is a competing phase."], "structure": {"cell": {"a": 4.422, "b": 6.945, "c": 13.638}, "sites": [["Mg", "4g", 0, 0.3065, 0], ["Mg", "4i", 0, 0, 0.1651], ["Mg", "8l", 0, 0.2175, 0.3366], ["Ir", "4j", 0.5, 0, 0.3169], ["Sn", "2b", 0, 0.5, 0.5]], "relaxed_in": "r²SCAN", "before_relaxation": {"source": "a calculated one from the Alexandria database", "space_group": "Immm", "cell": {"a": 4.461, "b": 7.041, "c": 13.628}, "sites": [["Mg", "4g", 0, 0.3081, 0], ["Mg", "4i", 0, 0, 0.1651], ["Mg", "8l", 0, 0.2166, 0.337], ["Ir", "4j", 0.5, 0, 0.3155], ["Sn", "2b", 0, 0.5, 0.5]]}}, "values": {"formation_energy_eV_per_atom": -0.277, "energy_above_hull_meV_per_atom": 48, "cohesive_energy_eV_per_atom": 3.11, "band_gap_eV": 0.0, "states_at_fermi_level_per_eV_per_atom": 0.31, "unenhanced_sommerfeld_coefficient_mJ_per_K2_per_mol_of_atoms": 0.74, "density_g_per_cm3": 5.53, "volume_Å3_per_atom": 19.04, "magnetic_order": "none", "formation_energy_with_spin_orbit_eV_per_atom": -0.266, "band_gap_with_spin_orbit_eV": 0.0, "states_at_fermi_level_with_spin_orbit_per_eV_per_atom": 0.32, "dimensions_of_bonding": 3, "is_polar": false, "nearest_neighbours_Å": {"Mg–Ir": 2.69, "Mg–Mg": 2.69, "Mg–Sn": 2.97}, "neighbours": {"Mg1": "7 Mg (1 at 2.69, 2 at 3.10 and 4 at 3.14 Å), 2 Ir at 2.84 Å and 2 Sn at 3.07 Å", "Mg2": "8 Mg (2 at 2.78, 4 at 2.96 and 2 at 3.10 Å), 2 Ir at 3.03 Å and 2 Sn at 3.16 Å", "Mg3": "3 Ir (2 at 2.69 and 1 at 2.87 Å), 8 Mg at 2.78 to 3.27 Å and 1 Sn at 2.97 Å", "Ir": "10 Mg at 2.69 to 3.03 Å", "Sn": "12 Mg (4 at 2.97, 4 at 3.07 and 4 at 3.16 Å) [cuboctahedron]"}, "lowest_mixture_of_other_formulas": [{"formula": "Mg3Ir", "space_group": "P6_3cm", "share_of_atoms": 0.727, "formation_energy_eV_per_atom": -0.35, "structure_is_from": "the Materials Project"}, {"formula": "Mg2Sn", "space_group": "Fm-3m", "share_of_atoms": 0.273, "formation_energy_eV_per_atom": -0.26, "structure_is_from": "the Materials Project"}], "energy_above_that_mixture_meV_per_atom": 48}, "notes_on_the_results": {"notes": ["No lower state came from starting with parallel or opposed spins."]}, "run_times": {"relaxation_and_ground_state": ["The learned potential PET-MAD, first guess at the structure, which DFT may not use (11 atoms): 11 s on 4 vCPUs (Intel Xeon).", "Our DFT code, r²SCAN single point, 8 runs (11 atoms): from 10 s (160 k-points, light settings) to 29 s (160 k-points, spin-polarised, light settings) on 4 vCPUs, summing to 2.3 min.", "Our DFT code, r²SCAN single point, 4 runs (22 atoms, spin-polarised, light settings): from 10 s (80 k-points) to 12 s (120 k-points) on 16 vCPUs (AMD EPYC), summing to 44 s.", "Our DFT code, r²SCAN relaxation, 2 runs (11 atoms): 14 s (432 k-points, 5 steps) and 15 s (192 k-points, 7 steps) on 16 vCPUs.", "Our DFT code, r²SCAN single point with band energies (11 atoms, 192 k-points, bands at 171 k-points): 12 s on 16 vCPUs (Intel Xeon).", "Our DFT code, r²SCAN single point with density of states (11 atoms, 135 k-points, 1,080-point k-mesh for the density of states): 5 s on 16 vCPUs (AMD EPYC).", "Our DFT code, r²SCAN+SOC single point with density of states (11 atoms, 135 k-points, 1,080-point k-mesh for the density of states): 16 s on 16 vCPUs (AMD EPYC).", "Together these used 38 vCPU-minutes."]}}